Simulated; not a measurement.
{"formula": "Sc4PdPt2Zn", "space_group": "R-3m", "property": "optical response and colour of a metal", "method": {"name": "r²SCAN", "program": "dft", "known_error": "In our tests on 21 metals, its reflectance near 633 nm missed the measured one by 4 percentage points in the median, but by 19 to 28 in copper, TiN and AuAl₂, and in an earlier test by 38 in VN."}, "notes": ["The spectrum is that of independent particles, without local fields or spin–orbit coupling. The free electrons' damping isn't calculated, but taken as 0.1 eV. The transitions between bands are smeared by 0.1 eV, and their lifetimes, which would smooth peaks and dips, are left out.", "A reflectance is a flat surface's at normal incidence, and the colour is that of its mirror reflection in daylight. They and ε are means over polarisations. The film is free-standing and has that mean ε, and the sunlight is AM1.5G. The sphere is far smaller than the wavelength, and a value for a range is a mean over photon energy. The dip is the lowest clear local minimum from 390 to 750 nm, and its place is only rough.", "The lowest plasmon is taken as the first energy at which ε₁ rises through zero with an ε₂ under 2, or under 5 if that zero is sharp. The strongest peak of energy loss can lie far higher. Over 8 eV ε₁ often grazes zero, so the plasmon can be many eV wide, and another zero could have counted. Its energy hasn't been tested against measurement."], "structure": {"cell": {"a": 4.657, "c": 22.803}, "sites": [["Sc", "6c", 0, 0, 0.124], ["Sc", "6c", 0, 0, 0.374], ["Pd", "3a", 0, 0, 0], ["Pt", "6c", 0, 0, 0.2486], ["Zn", "3b", 0, 0, 0.5]], "relaxed_in": "r²SCAN", "starting_structure": "a calculated one from the Alexandria database"}, "values": {"unscreened_plasma_energy_of_free_electrons_eV": 4.85, "least_unscreened_plasma_energy_over_polarisations_eV": 4.56, "polarisation_of_plasmon_and_onset": "none, as they are those of the mean ε", "lowest_plasmon_eV": 13.0, "interband_onset_eV": null, "reflectance_percent": {"450 nm": 24, "550 nm": 34, "633 nm": 51, "650 nm": 54}, "permittivity_at_633_nm": {"ε1": -3.6, "ε2": 5.9}, "dip_in_reflectance": {"wavelength_nm": 450, "reflectance_percent": 24}, "interband_ε2": {"0.5 eV": 77, "0.75 eV": 39, "1 eV": 19, "1.25 eV": 10, "1.5 eV": 7.3, "2 eV": 5.5, "3 eV": 5.3, "5 eV": 13}, "plasmonic_quality_−ε1/ε2_at_633_nm": 0.61, "colour_CIELAB": {"L*": 67, "a*": 9, "b*": 17, "C*": 19}, "sunlight_absorbed_by_an_opaque_piece_percent": 40, "daylight_through_a_10_nm_film_percent": 57, "width_of_hyperbolic_range_eV": 0.0, "absorption_of_a_small_sphere_in_water_um2_per_um3": {"400 to 700 nm": 27, "700 to 1350 nm": 7.3}, "mean_interband_ε2_from_800_to_2500_nm": 26}, "ground_state": {"method": "r²SCAN", "program": "dft", "energy_above_hull_meV_per_atom": 3, "magnetic_order": "none"}, "notes_on_the_results": {"notes": ["The free electrons' plasma energy is 4.85 eV (5.0 across c and 4.6 along c). The mean ε₁ first rises through zero at 2.29 eV, but with an ε₂ of 5.7 that is too damped to count as a plasmon. The lowest zero that is sharp, or has little loss, is the plasmon at 13.00 eV.", "Up to 8 eV, the mean ε₂ of the transitions between bands has a local peak of 15 at 4.6 eV. It is already over 1 at 0.3 eV, the lowest energy that is looked at, so no onset is given. A clear window, in which it stays under 1 just above the plasmon, is looked for only where the plasmon lies under 5 eV.", "Between 0.5 and 5 eV, a small sphere of it in water absorbs with its most prominent peak at 2.05 eV, where its cross-section for each volume is 37 μm² per μm³ and ε is −2.4 + 5.4i for the polarisation that absorbs most. The sphere's plasmon needs ε₁ near −3.5 and a small ε₂.", "From 4.92 eV to 5.24 eV, ε₁ is negative for one polarisation and positive for another, and that is the widest of several such stretches. But to count as hyperbolic it has to be larger in size than ε₂ in both, and no such range is 0.05 eV wide. Within that stretch it comes nearest at 5.01 eV, where ε is 0.40 + 12i across c and −0.41 + 13i along c."]}, "run_times": {"this_property": ["r²SCAN single point with independent-particle optics (8 atoms, 500 k-points, 78 empty bands, k·p interpolation between the k-points): 42 min on 4 vCPUs (AMD EPYC)."]}}